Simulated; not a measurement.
{"formula": "C18H6Mg3O12", "space_group": "R-3", "property": "Seebeck coefficient against doping and temperature", "of": {"carriers": "holes"}, "method": {"name": "Boltzmann equation at a constant relaxation time, on r²SCAN's bands with spin–orbit coupling and without rVV10", "program": "The DFT code and BoltzTraP2 26.3.1", "known_error": "In our only tests with gaps over 1 eV in r²SCAN, on three oxides and TiCoSb, whose gaps reach 2.2 eV, it fell short of all 14 measured coefficients, typically by a third."}, "notes": ["BoltzTraP2 interpolated the bands from 300 k-points that symmetry leaves distinct, and misses further points near the edges by about 1 meV.", "Each mass is that of one parabolic band with as many holes and the same conductivity or Seebeck coefficient.", "The values without an axis are for grains of all orientations side by side.", "While one sign of carrier conducts, the coefficient depends on how the relaxation time changes with energy, and not on its length. The second set of values has scattering in proportion to the density of states, which in doped crystals missed measurements by more, nearly always falling short, and sometimes had the wrong sign.", "Doping only moves the Fermi level in the static crystal's bands, which is crude at 10²¹ per cm³. Phonon drag and polarons are left out, and whether the crystal can be so doped or so heated isn't calculated.", "The remaining notes are on the crystal's structure and ground state.", "The gap in r²SCAN+rVV10 is typically 20 to 30% too narrow, by our tests."], "caution": "Some of these results are doubtful; see the notes after them.", "structure": {"cell": {"a": 8.488, "c": 17.841}, "sites": [["Mg", "3a", 0, 0, 0], ["Mg", "6c", 0, 0, 0.1619], ["H", "18f", 0.0038, 0.2934, 0.41], ["C", "18f", 0.0017, 0.1649, 0.4059], ["C", "18f", 0.0022, 0.1653, 0.5938], ["C", "18f", 0.0021, 0.3294, 0.9123], ["O", "18f", 0.0024, 0.2, 0.2197], ["O", "18f", 0.0034, 0.1815, 0.9233]], "relaxed_in": "r²SCAN+rVV10", "starting_structure": "a measured one from the Crystallography Open Database"}, "values": {"net_doping_per_cm3": [1e+18, 1e+19, 1e+20, 1e+21], "seebeck_coefficient_microvolt_per_K": {"300 K": [762, 563, 365, 171], "600 K": [844, 646, 448, 253], "900 K": [896, 698, 500, 304]}, "seebeck_coefficient_with_scattering_by_density_of_states_microvolt_per_K": {"300 K": [716, 518, 320, 134], "600 K": [839, 641, 444, 256], "900 K": [912, 714, 516, 323]}, "seebeck_coefficient_by_axis_microvolt_per_K": {"a": {"300 K": [761, 563, 365, 173], "600 K": [871, 672, 475, 283], "900 K": [927, 729, 531, 335]}, "c": {"300 K": [762, 564, 366, 168], "600 K": [805, 606, 408, 206], "900 K": [826, 627, 429, 228]}}, "conductivity_over_relaxation_time_1e18_per_ohm_m_s": {"300 K": [0.0025, 0.025, 0.25, 2.1], "600 K": [0.0014, 0.014, 0.14, 1.3], "900 K": [0.0012, 0.012, 0.12, 1.1]}, "conductivity_over_relaxation_time_by_axis_1e18_per_ohm_m_s": {"a": {"300 K": [0.0021, 0.021, 0.2, 1.7], "600 K": [0.0013, 0.013, 0.13, 1.2], "900 K": [0.0012, 0.012, 0.12, 1.2]}, "c": {"300 K": [0.0034, 0.034, 0.34, 2.9], "600 K": [0.0017, 0.017, 0.17, 1.5], "900 K": [0.0011, 0.011, 0.11, 0.99]}}, "fermi_level_below_the_valence_band_top_eV": {"300 K": [-0.18, -0.12, -0.06, 0.0], "600 K": [-0.42, -0.3, -0.18, -0.06], "900 K": [-0.67, -0.49, -0.31, -0.13]}, "conductivity_mass_in_electron_masses": {"300 K": [11, 11, 11, 13], "600 K": [20, 20, 20, 21], "900 K": [24, 24, 24, 25]}, "seebeck_mass_in_electron_masses": {"300 K": [8.0, 8.0, 7.9, 7.4], "600 K": [7.6, 7.6, 7.6, 7.5], "900 K": [7.5, 7.5, 7.5, 7.5]}, "highest_power_factor_over_relaxation_time_1e10_W_per_m_K2_s": {"300 K": 6.3, "600 K": 8.5, "900 K": 10}, "doping_at_that_power_factor_per_cm3": {"300 K": 8e+20, "600 K": 1e+21, "900 K": 1e+21}, "seebeck_coefficient_at_that_power_factor_microvolt_per_K": {"300 K": 193, "600 K": 253, "900 K": 304}, "gap_of_these_bands_eV": 3.54}, "ground_state": {"method": "r²SCAN+rVV10", "program": "dft", "energy_above_hull_meV_per_atom": 174, "magnetic_order": "none"}, "notes_on_the_results": {"notes": ["The holes are so heavy that they may hop rather than move in bands, which the calculation assumes.", "The bands have a gap of 3.54 eV, against a gap of 3.54 eV without spin–orbit coupling.", "Within 0.3 eV of their top, the valence bands have maxima at the zone-boundary point k = (0, 0.5, 1) (one valley), at the zone-boundary point k = (0, 0.5, 1) (one valley), at the zone-boundary point k = (0, 0.5, 1) (one valley), at the zone-boundary point k = (0, 0, 1.5) (one valley, 0.03 eV lower) and further off at other points. Here k is in the reciprocal axes of the conventional cell. Valleys with a barrier of under 15 meV between them count as one.", "The highest power factor is sought among the dopings of 10¹⁷ to 10²¹ per cm³ that give the coefficient the carriers' own sign, and leave the Fermi level within 0.5 eV of the gap. At 600 and 900 K it is still rising at one of those limits.", "The remaining notes are on the crystal's structure and ground state.", "The crystal's relaxation began in space group P-1 with 39 atoms in the primitive cell, and ended within 0.03 Å of the higher symmetry of space group R-3."]}, "run_times": {"this_property": ["r²SCAN single point, 2 runs (39 atoms): 8 s (3×3×3 k-mesh) and 20 s (5×5×5 k-mesh) on 16 vCPUs (AMD EPYC).", "r²SCAN single point with band energies, 3 runs (39 atoms, 3×3×3 k-mesh): from 12 s (bands at 45 k-points) to 18 s (bands at 126 k-points) on 16 vCPUs (AMD EPYC), summing to 46 s.", "r²SCAN+SOC single point with band energies, 3 runs (39 atoms, 3×3×3 k-mesh): from 59 s (bands at 136 k-points) to 2.0 min (bands at 137 k-points) on 16 vCPUs, summing to 4.3 min.", "BoltzTraP2, band interpolation and Boltzmann transport (39 atoms, 20 bands, 300 irreducible k-points): 3 s on 4 vCPUs (AMD EPYC).", "BoltzTraP2, band interpolation and search for valleys (39 atoms, 20 bands, 300 irreducible k-points): 2 s on 4 vCPUs (AMD EPYC).", "Together these used 90 vCPU-minutes."]}}